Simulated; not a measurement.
{"formula": "Sr8AgGa2", "space_group": "Cm", "property": "relaxed structure and formation energy", "method": {"name": "r²SCAN", "program": "dft", "known_error": "On alloys and other crystals with few anions or none in our tests, it missed measured formation enthalpies by 0.05 eV per atom and volumes by 1.5% on average. Its competing phases and elements may have used any of our builds. Put on one zero, their energies agreed within 0.13 meV per atom in nine of ten, but about one magnetic run in fifty ended in another state."}, "notes": ["A learned potential took the relaxation's first steps, and DFT finished it. No distortion of lower symmetry was looked for, except any that an order of spins or orbitals brings, so the crystal may be unstable against one.", "The hull is built from a list of measured and predicted phases of these elements, in the same method. Most of those were relaxed by a learned potential and then loosely by DFT, which in a few left the potential's cell as it was.", "In our tests the cohesive energies of 22 transition metals missed by 0.4 eV per atom on average, and a compound carries its elements' errors in proportion.", "The states at the Fermi level are averaged over about 0.1 eV.", "A label such as Sr1 counts that element's sites, in the structure's order.", "The formation energy is relative to fcc Sr (ferromagnetic in r²SCAN, unlike the real metal; the moments lower that metal by about 8 meV per Sr atom), fcc Ag and α-Ga.", "Our list of phases has no other structure of this formula, so none was compared."], "caution": "Some of these results are doubtful; see the notes after them.", "values": {"formation_energy_eV_per_atom": -0.154, "energy_above_hull_meV_per_atom": 87, "cohesive_energy_eV_per_atom": 2.24, "band_gap_eV": 0.0, "states_at_fermi_level_per_eV_per_atom": 0.71, "unenhanced_sommerfeld_coefficient_mJ_per_K2_per_mol_of_atoms": 1.67, "density_g_per_cm3": 3.37, "volume_Å3_per_atom": 42.53, "magnetic_order": "ferromagnetic", "kind_of_order_is_decided_in_this_method": false, "net_moment_μB_per_formula_unit": 0.88, "dimensions_of_bonding": 3, "is_polar": true, "nearest_neighbours_Å": {"Sr–Ga": 3.22, "Sr–Ag": 3.35}, "neighbours": {"Sr1": "2 Ga at 3.39 Å, 1 Ag at 3.60 Å and 3 Sr (2 at 4.03 and 1 at 4.12 Å)", "Sr2": "2 Ga at 3.36 Å (106° apart), 1 Ag at 3.84 Å and 10 Sr at 4.12 to 4.57 Å", "Sr3": "1 Ag at 3.35 Å, 2 Ga at 3.67 and 3.85 Å and 6 Sr at 3.98 to 4.20 Å", "Sr4": "2 Ga at 3.22 and 3.30 Å, 1 Ag at 3.42 Å and 6 Sr at 3.81 to 4.07 Å", "Sr5": "2 Ga at 3.25 and 3.31 Å, 1 Ag at 3.41 Å and 9 Sr at 3.84 to 4.43 Å", "Ag": "8 Sr at 3.35 to 3.84 Å", "Ga": "8 Sr at 3.22 to 3.85 Å"}, "energy_above_that_mixture_meV_per_atom": 87}, "structure": {"cell": {"a": 9.921, "b": 14.368, "c": 6.913, "beta": 108.27}, "sites": [["Sr", "2a", 0, 0, 0], ["Sr", "2a", 0.2659, 0, 0.592], ["Sr", "4b", 0.1276, 0.2885, 0.7838], ["Sr", "4b", 0.3362, 0.3673, 0.3895], ["Sr", "4b", 0.4229, 0.1352, 0.1795], ["Ag", "2a", 0.6356, 0, 0.9924], ["Ga", "4b", 0.1345, 0.1862, 0.3009]], "relaxed_in": "r²SCAN", "before_relaxation": {"source": "a calculated one from the Alexandria database", "space_group": "Cm", "cell": {"a": 9.942, "b": 14.574, "c": 6.809, "beta": 108.85}, "sites": [["Sr", "2a", 0, 0, 0], ["Sr", "2a", 0.2687, 0, 0.6038], ["Sr", "4b", 0.1313, 0.2847, 0.7942], ["Sr", "4b", 0.3399, 0.3679, 0.3923], ["Sr", "4b", 0.4272, 0.1336, 0.1917], ["Ag", "2a", 0.6341, 0, 0.9861], ["Ga", "4b", 0.1378, 0.1863, 0.3057]]}}, "notes_on_the_results": {"notes": ["The magnetic order is undecided, since no order with opposed spins was tried. DFT often gives a metal weak moments that the real one lacks, so this one's may not be real."]}, "run_times": {"relaxation_and_ground_state": ["The learned potential PET-MAD, first guess at the structure, which DFT may not use (11 atoms): 10 s on 4 vCPUs (AMD EPYC).", "r²SCAN single point, 2 runs (11 atoms): 37 s (80 k-points, light settings) and 3.4 min (24 k-points, spin-polarised) on 4 vCPUs (Intel Xeon).", "r²SCAN single point, 2 runs (11 atoms, 80 k-points, spin-polarised, light settings): 24 to 26 s each on 16 vCPUs (AMD EPYC).", "r²SCAN relaxation, 4 runs (11 atoms): from 18 s (96 k-points, 6 steps) to 4.1 min (96 k-points, spin-polarised, 7 steps) on 16 vCPUs, summing to 9.3 min.", "r²SCAN single point with band energies (11 atoms, 200 k-points, bands at 159 k-points, spin-polarised): 2.1 min on 16 vCPUs (AMD EPYC).", "Together these used 3.5 vCPU-hours."]}}